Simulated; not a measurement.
{"formula": "V2Fe4GeSi", "space_group": "P4/mmm", "property": "Bader charges", "method": {"name": "r²SCAN, with Bader's analysis of the density", "program": "our DFT code", "known_error": "In our tests on over 100 crystals, our DFT code's and VASP's mean charges of an element differed by 0.01 e in the median, and by about 0.3 e at most, in perchlorates, where our DFT code's match a calculation with all the electrons."}, "notes": ["A Bader charge is not an oxidation state: in a salt it's usually smaller, and in an alloy it also counts how the atoms share the space.", "Our own script averages the atoms' charges, and gives any maximum of the density on a bond between two like atoms of a non-metal or metalloid to those atoms.", "Electrons between the atoms, as in an electride, count as an atom's unless the density has a maximum there.", "The remaining notes are on the crystal's structure and ground state.", "r²SCAN puts the magnetic metals Cr, Fe and Co too low in energy beside many of their compounds, so one that has been made can seem unstable, most of all where that element is among its competing phases.", "r²SCAN can give a metal moments that are too large, or that the real one lacks, and can choose the wrong order."], "caution": "The crystal's structure or ground state is in some doubt; see the notes after the results.", "structure": {"cell": {"a": 3.997, "c": 5.763}, "sites": [["V", "1a", 0, 0, 0], ["V", "1d", 0.5, 0.5, 0.5], ["Fe", "4i", 0, 0.5, 0.2452], ["Ge", "1b", 0, 0, 0.5], ["Si", "1c", 0.5, 0.5, 0]], "relaxed_in": "r²SCAN", "starting_structure": "a calculated one from the Open Quantum Materials Database"}, "values": {"mean_charges_e": {"V": 0.97, "Fe": -0.31, "Ge": -0.43, "Si": -0.27}, "mean_basin_volumes_Å3": {"V": 9.4, "Fe": 11.6, "Ge": 14.0, "Si": 12.9}}, "ground_state": {"method": "r²SCAN", "program": "our DFT code", "energy_above_hull_meV_per_atom": 36, "magnetic_order": "antiferromagnetic"}, "notes_on_the_results": {"notes": ["The remaining notes are on the crystal's structure and ground state.", "In its magnetic order, a distortion strains the crystal by up to 1.9%, which is averaged out in the structure that is given."]}, "run_times": {"this_property": ["Our DFT code, r²SCAN single point with Bader charges (16 atoms, 490 k-points, spin-polarised): 1.7 min on 16 vCPUs (AMD EPYC)."]}}